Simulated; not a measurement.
{"formula": "Ag2HgSnTe2S2", "space_group": "C2", "property": "point defect", "of": {"defect": "N on Te's site"}, "method": {"name": "DD-RSH-CAM supercell at one k-point, with the atoms held where r²SCAN+rVV10 left them after a search in PBEsol, and corrected for its size", "program": "VASP 6.6.1, with our DFT code for the band gap and the permittivities, our DFT code for the step to the valence-band top, and pydefect 0.10.1 for the correction", "known_error": "Four deep acceptors' levels were 0.4 to 1.2 eV deeper than measured. Any check of this hybrid's levels against measurement, here or in the notes, used r²SCAN's step from the supercell's highest filled level to the valence-band top. None was repeated with the hybrid's own step, which is used here. That step is calculated in our DFT code, and is taken to be the same in VASP."}, "notes": ["Those differ slightly, which adds to the error of any difference between the runs, and can by itself fail a check.", "Charges from +1 to −1 were calculated, in a supercell of 48 atoms whose images lie 11.4 Å apart. There, at one mean-value k-point, away from Γ, VASP relaxed nine defect structures with PBEsol, and then, with r²SCAN+rVV10, the best at each charge that the defect held. A relaxation stops, often at its first step in the second functional, once it is predicted to gain under 4 meV more in the first or 8 meV in the second, and that gain is counted. One that runs out of steps may have up to 50 meV left. The size correction (after Kumagai and Oba) uses a static permittivity of 13.5 to 17.2 by axis, from our DFT code's perturbation theory with r²SCAN. That functional gives this crystal a direct gap of only 0.26 eV, so the permittivity is a rough one, from a coarse k-mesh that avoids the points of high symmetry.", "Only the nearest neighbours are listed, so longer bonds may be left out.", "A shallow level's depth isn't the hybrid's own, since the model takes its mass and permittivity from the study in r²SCAN.", "The remaining notes are on the crystal's structure and ground state.", "The ground state's two gaps alone don't show whether spin–orbit coupling has inverted the bands.", "r²SCAN+rVV10 puts Cu's and Ag's filled d levels too high, so such a compound's gap is typically 0.6 to 1.1 eV too narrow, and can close."], "structure": {"cell": {"a": 13.695, "b": 6.025, "c": 6.037, "beta": 115.1}, "sites": [["Ag", "4c", 0.247, 0, 0.3164], ["Hg", "2a", 0, 0.5451, 0], ["Sn", "2b", 0, 0.0584, 0.5], ["Te", "4c", 0.1405, 0.7852, 0.8666], ["S", "4c", 0.1143, 0.2687, 0.3588]], "relaxed_in": "r²SCAN+rVV10", "starting_structure": "a calculated one from the Open Quantum Materials Database"}, "values": {"host_band_gap_eV": 0.78, "stable_charges": [0, -1], "transition_levels": [{"charges": "0/-1", "above_valence_band_eV": 0.1, "below_conduction_band_eV": 0.68, "kind": "shallow acceptor"}]}, "ground_state": {"method": "r²SCAN+rVV10", "program": "our DFT code", "energy_above_hull_meV_per_atom": 59, "magnetic_order": "none"}, "notes_on_the_results": {"notes": ["VASP then ran DD-RSH-CAM on three of the defect's structures and on the perfect cell, with the atoms held. Those are the states that were stable in r²SCAN or might become so, and the hybrid hasn't tested any other charge. The valence-band top is the perfect cell's highest level, moved by DD-RSH-CAM's own step from its k-point to the true top, and the gap of 0.8 eV is DD-RSH-CAM's by our DFT code. These values leave out spin–orbit coupling, which narrows the ground state's gap by 0.07 eV. The step from the perfect cell's highest filled level to the valence-band top is 0.21 eV, by two DD-RSH-CAM runs in our DFT code on r²SCAN+rVV10's structures: the perfect supercell at its one k-point, and the crystal's own cell on a k-mesh. Having only one k-point shifts that level, usually downwards through the exact exchange, and counting the step from it cancels that error. DD-RSH-CAM's share of exact exchange falls from 100% at short range to 9% at long range, which is the inverse of the crystal's electronic permittivity, and is half way between at 0.4 Å.", "As the Fermi level rises through the gap, the defect's charge goes from 0 to −1. (0/−1) is shallow: no deeper state of its hole was found, and a hydrogen-like model with a calculated band mass of 1.7 free-electron masses binds it by roughly 0.1 eV. No positive state was found to be stable in the gap (though the crossing (+1/−1) lies only 0.04 eV inside the valence band).", "At a charge of −1, it has 1 Sn at 2.05 Å, 1 Hg at 2.19 Å and 2 Ag at 2.26 Å, where Te had 1 Sn at 2.77 Å, 1 Hg at 2.79 Å and 2 Ag at 2.80 to 2.83 Å, and lies 0.3 Å off the site, and 2 Ag atoms have moved 0.7 to 0.8 Å towards the defect's site."]}, "run_times": {"this_property": ["Our DFT code, r²SCAN DFPT permittivity and Born charges with their ground state (8 atoms, 200 k-points, 600-point k-mesh for the density and further k-points of its own for the field's response): 2.8 min on 16 vCPUs (AMD EPYC).", "Our DFT code, RPA@r²SCAN dielectric matrix at one q-point with its ground state (8 atoms, 4 k-points, 941 empty bands, 150 eV screening cutoff): 23 s on 16 vCPUs (AMD EPYC).", "Our DFT code, DD-RSH-CAM single point, 2 runs (8 atoms, 75 k-points): 97 s to 3.0 min each on 16 vCPUs.", "Our DFT code, DD-RSH-CAM's screened stand-in single point with band energies, 2 runs (8 atoms, 75 k-points): 3.3 min (bands at 2 k-points) and 3.5 min (bands at 5 k-points) on 16 vCPUs (Intel Xeon).", "Our DFT code, r²SCAN single point, 2 runs (8 atoms): 6 s (48 k-points) and 18 s (200 k-points) on 4 vCPUs (AMD EPYC).", "Our DFT code, r²SCAN single point with band energies (8 atoms, 96 k-points, bands at 194 k-points): 19 s on 16 vCPUs (AMD EPYC).", "Our DFT code, r²SCAN single point with band energies, 3 runs (8 atoms, 96 k-points): from 13 s (bands at 6 k-points) to 19 s (bands at 16 k-points) on 4 vCPUs (AMD EPYC), summing to 48 s.", "Our DFT code, HSE06 single point with band energies, 2 runs (8 atoms, 75 k-points): 2.7 min (bands at 5 k-points) and 2.9 min (bands at 2 k-points) on 16 vCPUs.", "Our DFT code, HSE06 single point (8 atoms, 75 k-points): 60 s on 16 vCPUs (AMD EPYC).", "Our DFT code, r²SCAN single point with band energies (8 atoms, 75 k-points, bands at 4 k-points): 10 s on 4 vCPUs (AMD EPYC 9R45).", "Our DFT code, r²SCAN DFPT permittivity and Born charges with their ground state (8 atoms, 48 k-points): 8.1 min on 4 vCPUs (Intel Xeon 6975P-C).", "Our DFT code, r²SCAN DFPT Γ-point phonons with their ground state (8 atoms, 48 k-points): 46 min on 4 vCPUs (AMD EPYC).", "pydefect, finite-size charge corrections, 10 runs: 2 to 4 s each on 4 vCPUs (AMD EPYC), summing to 29 s.", "Our DFT code, DD-RSH-CAM single point of the perfect supercell for the step to the valence-band top (48 atoms, 1 k-point): 69 s on 16 vCPUs (Intel Xeon).", "Our DFT code, DD-RSH-CAM single point with band edges for the step to the valence-band top (8 atoms, 100 k-points): 22 s on 16 vCPUs (Intel Xeon).", "Its runs, timed or not, include those on the perfect crystal, and the semilocal search for the defect's structures."]}}